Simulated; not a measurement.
{"formula": "WPd4", "space_group": "R-3m", "property": "optical response and colour of a metal", "method": {"name": "r²SCAN", "program": "dft", "known_error": "In our tests on 21 metals, its reflectance near 633 nm missed the measured one by 4 percentage points in the median, but by 19 to 28 in copper, TiN and AuAl₂, and in an earlier test by 38 in VN."}, "notes": ["The spectrum is that of independent particles, without local fields or spin–orbit coupling. The free electrons' damping isn't calculated, but taken as 0.1 eV. The transitions between bands are smeared by 0.1 eV, and their lifetimes, which would smooth peaks and dips, are left out.", "A reflectance is a flat surface's at normal incidence, and the colour is that of its mirror reflection in daylight. They and ε are means over polarisations. The film is free-standing and has that mean ε, and the sunlight is AM1.5G. The sphere is far smaller than the wavelength, and a value for a range is a mean over photon energy.", "The lowest plasmon is taken as the first energy at which ε₁ rises through zero with an ε₂ under 2, or under 5 if that zero is sharp. The strongest peak of energy loss can lie far higher. Over 8 eV ε₁ often grazes zero, so the plasmon can be many eV wide, and another zero could have counted. Its energy hasn't been tested against measurement."], "caution": "The crystal's structure or ground state is in some doubt; see the notes after the results.", "structure": {"cell": {"a": 2.772, "c": 33.911}, "sites": [["W", "3a", 0, 0, 0], ["Pd", "6c", 0, 0, 0.2004], ["Pd", "6c", 0, 0, 0.3984]], "relaxed_in": "r²SCAN", "starting_structure": "a calculated one from the Materials Project"}, "values": {"unscreened_plasma_energy_of_free_electrons_eV": 5.88, "least_unscreened_plasma_energy_over_polarisations_eV": 3.71, "polarisation_of_plasmon_and_onset": "across c", "lowest_plasmon_eV": 23.44, "interband_onset_eV": null, "reflectance_percent": {"450 nm": 66, "550 nm": 69, "633 nm": 71, "650 nm": 71}, "permittivity_at_633_nm": {"ε1": -17, "ε2": 27}, "interband_ε2": {"0.5 eV": 97, "0.75 eV": 77, "1 eV": 62, "1.25 eV": 48, "1.5 eV": 38, "2 eV": 26, "3 eV": 14, "5 eV": 6.9}, "plasmonic_quality_−ε1/ε2_at_633_nm": 0.62, "colour_CIELAB": {"L*": 87, "a*": 1, "b*": 3, "C*": 3}, "sunlight_absorbed_by_an_opaque_piece_percent": 27, "daylight_through_a_10_nm_film_percent": 17, "width_of_hyperbolic_range_eV": 0.0, "absorption_of_a_small_sphere_in_water_um2_per_um3": {"400 to 700 nm": 12, "700 to 1350 nm": 2.7}, "mean_interband_ε2_from_800_to_2500_nm": 62}, "ground_state": {"method": "r²SCAN", "program": "dft", "energy_above_hull_meV_per_atom": 102, "magnetic_order": "none"}, "notes_on_the_results": {"notes": ["The free electrons' plasma energy is 5.88 eV (6.7 across c and 3.7 along c). The plasmon is given for light polarised across c, where the crystal conducts best. That polarisation's ε₁ first rises through zero at 9.00 eV, but with an ε₂ of 2.2 that is too damped to count as a plasmon. With such a loss a zero counts only if its width is under a fifth of its energy, and this one's width is 4.41 eV. The lowest zero that is sharp, or has little loss, is the plasmon at 23.44 eV.", "For light polarised across c, the ε₂ of the transitions between bands is already over 1 at 0.3 eV, the lowest energy that is looked at, so no onset is given. A clear window, in which it stays under 1 just above the plasmon, is looked for only where the plasmon lies under 5 eV.", "At 633 nm, depending on the polarisation, it reflects 72% across c and 69% along c, a contrast of 3 points.", "The absorption of a small sphere of it in water has no strong, clear peak between 0.5 and 5 eV, but rises to 77 μm² per μm³ by 5 eV. The sphere's plasmon needs ε₁ near −3.5 and a small ε₂.", "From 0.53 eV to 0.83 eV, ε₁ is negative for one polarisation and positive for another. But to count as hyperbolic it has to be larger in size than ε₂ in both, and no such range is 0.05 eV wide. Within that stretch it comes nearest at 0.68 eV, where ε is −88 + 86i across c and 12 + 102i along c.", "The remaining notes are on the crystal's structure and ground state.", "Another structure of this formula, one built by analogy with a form of WNi₄, in space group I4/m, lies 77 meV per atom below the crystal."]}, "run_times": {"this_property": ["r²SCAN single point with independent-particle optics (5 atoms, 1,024 k-points, 97 bands, k·p interpolation between the k-points): 87 s on 4 vCPUs (AMD EPYC)."]}}